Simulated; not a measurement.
{"formula": "Y4CuPSe2", "space_group": "P2/m", "property": "Bader charges", "method": {"name": "r²SCAN, with Bader's analysis of the density", "program": "our DFT code", "known_error": "In our tests on over 100 crystals, our DFT code's and VASP's mean charges of an element differed by 0.01 e in the median, and by about 0.3 e at most, in perchlorates, where our DFT code's match a calculation with all the electrons."}, "notes": ["Sites are numbered by element in the order of the structure's list, and are given only where an element's atoms differ by 0.05 e or more.", "A Bader charge is not an oxidation state: in a salt it's usually smaller, and in an alloy it also counts how the atoms share the space.", "Our own script averages the atoms' charges, and gives any maximum of the density on a bond between two like atoms of a non-metal or metalloid to those atoms.", "Electrons between the atoms, as in an electride, count as an atom's unless the density has a maximum there."], "structure": {"cell": {"a": 7.002, "b": 3.992, "c": 7.107, "beta": 108.58}, "sites": [["Y", "2m", 0.2582, 0, 0.7663], ["Y", "2n", 0.2474, 0.5, 0.2382], ["Cu", "1a", 0, 0, 0], ["P", "1e", 0.5, 0.5, 0], ["Se", "1f", 0, 0.5, 0.5], ["Se", "1g", 0.5, 0, 0.5]], "relaxed_in": "r²SCAN", "starting_structure": "a calculated one from the Alexandria database"}, "values": {"mean_charges_e": {"Y": 1.72, "Cu": -1.79, "P": -2.05, "Se": -1.53}, "charges_of_unlike_sites_e": {"Y1": 1.75, "Y2": 1.69}, "mean_basin_volumes_Å3": {"Y": 16.1, "Cu": 29.6, "P": 31.0, "Se": 31.7}}, "ground_state": {"method": "r²SCAN", "program": "our DFT code", "energy_above_hull_meV_per_atom": 69, "magnetic_order": "none"}, "run_times": {"this_property": ["Our DFT code, r²SCAN single point with Bader charges (8 atoms, 480 k-points): 13 s on 16 vCPUs (AMD EPYC)."]}}